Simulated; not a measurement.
{"formula": "La2Co3", "space_group": "Cmce", "property": "Bader charges", "method": {"name": "r²SCAN, with Bader's analysis of the density", "program": "our DFT code", "known_error": "In our tests on over 100 crystals, our DFT code's and VASP's mean charges of an element differed by 0.01 e in the median, and by about 0.3 e at most, in perchlorates, where our DFT code's match a calculation with all the electrons."}, "notes": ["A Bader charge is not an oxidation state: in a salt it's usually smaller, and in an alloy it also counts how the atoms share the space.", "Our own script averages the atoms' charges, and gives any maximum of the density on a bond between two like atoms of a non-metal or metalloid to those atoms.", "Electrons between the atoms, as in an electride, count as an atom's unless the density has a maximum there.", "The remaining notes are on the crystal's structure and ground state.", "r²SCAN puts the magnetic metals Cr, Fe and Co too low in energy beside many of their compounds, so one that has been made can seem unstable, most of all where that element is among its competing phases.", "r²SCAN can give a metal moments that are too large, or that the real one lacks, and can choose the wrong order."], "values": {"mean_charges_e": {"La": 1.08, "Co": -0.72}, "mean_basin_volumes_Å3": {"La": 23.3, "Co": 17.8}}, "structure": {"cell": {"a": 4.804, "b": 10.465, "c": 7.947}, "sites": [["La", "8f", 0, 0.1569, 0.4118], ["Co", "4a", 0, 0, 0], ["Co", "8e", 0.25, 0.4317, 0.25]], "relaxed_in": "r²SCAN", "starting_structure": "a measured one from the Crystallography Open Database"}, "ground_state": {"method": "r²SCAN", "program": "our DFT code", "energy_above_hull_meV_per_atom": 37, "magnetic_order": "antiferromagnetic"}, "run_times": {"this_property": ["Our DFT code, r²SCAN single point with Bader charges (20 atoms, 240 k-points, spin-polarised): 2.0 min on 16 vCPUs (AMD EPYC)."]}}